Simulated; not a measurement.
{"formula": "TlAlSe2", "space_group": "I4/mcm", "property": "band gap under pressure", "method": {"name": "r²SCAN+rVV10, from cells of slightly less and more volume with the shape and atoms relaxed, at 0 K", "program": "dft", "known_error": "In our tests of r²SCAN on nine mostly stiff crystals without moments, the gap's dE/d ln V was on average 1.0 eV from the measured one and its dE/dP 7 meV per GPa, though a soft crystal's error per GPa can be many times that."}, "notes": ["The slopes leave out spin–orbit coupling, which can change them.", "The remaining notes are on the crystal's structure and ground state.", "The measured crystal that matches it was made under high pressure, and may be only metastable at normal pressure.", "Without spin–orbit coupling, a narrow gap in r²SCAN+rVV10 of a compound of Sb, Te, Hg or Tl can be too wide as well as too narrow.", "With spin–orbit coupling a gap in r²SCAN+rVV10 is usually too narrow, so it needn't be nearer the real one than the gap without."], "caution": "Some of these results are doubtful; see the notes after them.", "structure": {"cell": {"a": 8.073, "c": 6.348}, "sites": [["Tl", "4a", 0, 0, 0.25], ["Al", "4b", 0, 0.5, 0.25], ["Se", "8h", 0.1593, 0.6593, 0]], "relaxed_in": "r²SCAN+rVV10", "starting_structure": "a calculated one from the Materials Project"}, "values": {"gap_slope_with_pressure_meV_per_GPa": -56.6, "gap_slope_with_log_volume_eV": 1.94, "least_direct_gap_slope_with_log_volume_eV": 2.41, "hydrostatic_bulk_modulus_GPa": 34.4}, "ground_state": {"method": "r²SCAN+rVV10", "program": "dft", "energy_above_hull_meV_per_atom": 0, "band_gap_eV": 0.81, "band_gap_with_spin_orbit_eV": 0.61, "magnetic_order": "none"}, "notes_on_the_results": {"notes": ["With 2% less and more volume (steps of 0.02 in ln V), and the shape and atoms relaxed, the pressure changes by +0.72 and −0.65 GPa, which is a bulk modulus of 34.4 GPa. Each 1% of volume changes a by 0.41% and c by 0.18%.", "The r²SCAN+rVV10 gap changes by −42 meV when squeezed and by +36 meV when stretched, so dE/d ln V is 1.94 eV and dE/dP is −56.6 meV per GPa.", "The least direct gap changes by −50 meV when squeezed and by +46 meV when stretched, so its dE/d ln V is 2.41 eV and its dE/dP is −70.0 meV per GPa.", "Its elastic constants give a hydrostatic bulk modulus of 30.0 GPa instead, so the modulus and any slopes are rough."]}, "run_times": {"this_property": ["r²SCAN+rVV10 relaxation in a fixed cell, 5 runs (8 atoms, 192 k-points): from 5 s (1 step) to 10 s (3 steps) on 16 vCPUs (AMD EPYC), summing to 36 s.", "r²SCAN+rVV10 single point with band energies, 3 runs (8 atoms, 5×5×5 k-mesh, bands at 27 k-points): 10 to 11 s each on 4 vCPUs (AMD EPYC), summing to 32 s.", "Together these used 12 vCPU-minutes."]}}